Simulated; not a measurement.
{"formula": "Sr2IrIn8", "space_group": "P4/mmm", "property": "surface energy and work function", "of": {"face": "(1 0 0)", "terminations": ["Sr2IrIn3, with 5 In at 2.38 Å beneath it as cut", "5 In, with Sr2IrIn3 at 2.38 Å beneath it as cut"]}, "method": {"name": "r²SCAN on a slab", "program": "dft", "known_error": "In our r²SCAN tests, work functions were 0.2 eV too low on average and up to 0.7 (37 faces of 16 crystals), and five elements' mean surface energies within 21% of measurement; compounds' are untested."}, "notes": ["The surface stress is rough: in our test on one face of a metal, it went from 0.8 to 1.9 N/m with the mesh and the thickness.", "The cut breaks 16.8 In–In (3.30 to 3.44 Å), 13.5 Sr–In (3.33 to 3.41 Å) and 3.4 Ir–In (2.79 Å) bonds per nm², for the two new faces together.", "The slab's two sides differ, so its energy and stress are their means, and any pair of numbers is in the order of the terminations.", "The slab is bare and stoichiometric. A learned potential (PET-OMat) chose its cut and starting positions, from which r²SCAN relaxed it, with its middle held. A reconstruction may have been missed, and no other thickness was tried.", "The values leave out spin–orbit coupling."], "structure": {"cell": {"a": 4.753, "c": 12.507}, "sites": [["Sr", "2g", 0, 0, 0.3043], ["Ir", "1a", 0, 0, 0], ["In", "2e", 0, 0.5, 0.5], ["In", "2h", 0.5, 0.5, 0.3006], ["In", "4i", 0, 0.5, 0.1173]], "relaxed_in": "r²SCAN", "starting_structure": "a calculated one from the Alexandria database", "slab": {"atoms": 33, "thickness_A": 14.3, "surface_cell": {"a": 4.75, "b": 12.51, "gamma": 90.0}}}, "values": {"mean_surface_energy_J_per_m2": 0.72, "work_function_eV": [3.09, 4.14], "mean_tensile_surface_stress_averaged_over_directions_N_per_m": 1.1, "outer_atoms_move_out_from_slab_middle_A": [{"Sr": 0.28, "Ir": -0.24, "In": {"least": -0.22, "greatest": 0.01}}, {"In": {"least": 0.0, "greatest": 0.15}}]}, "ground_state": {"method": "r²SCAN", "program": "dft", "energy_above_hull_meV_per_atom": 57, "magnetic_order": "none"}, "run_times": {"this_property": ["The learned potential PET-OMat, first guess at the structure, which DFT may not use (11 atoms): 8 s on 4 vCPUs (AMD EPYC).", "The learned potential PET-OMat, screening and relaxations of candidate slabs, 3 runs (at most 112 atoms): from 25 s (1 face) to 5.9 min (13 faces) on 16 vCPUs (AMD EPYC), summing to 7.5 min.", "r²SCAN relaxation in a fixed cell, 4 runs (cell with vacuum): from 18 s (11 atoms, 64 k-points, 4 steps) to 2.0 min (33 atoms, 24 k-points, 8 steps) on 16 vCPUs, summing to 4.4 min.", "r²SCAN single point (11 atoms, 144 k-points, cell with vacuum): 60 s on 4 vCPUs (Intel Xeon).", "r²SCAN single point, 7 runs: from 11 s (11 atoms, 840 k-points) to 3.1 min (66 atoms, 30 k-points, cell with vacuum) on 16 vCPUs, summing to 9.3 min.", "Together these used 5.7 vCPU-hours.", "These runs were for 4 cuts of its faces together."]}}